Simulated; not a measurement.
{"formula": "Mn3Sn2Se2", "space_group": "R-3m", "property": "band gap", "method": {"name": "HSE06, without phonons or spin–orbit coupling", "program": "dft", "known_error": "In our tests HSE06 left no gap in two magnets that are measured to have one of about 1 eV or more."}, "notes": ["The calculation keeps the crystal's symmetry, so it could miss a gap that needs orbitals or charges to order, or atoms to pair.", "The remaining notes are on the crystal's structure and ground state.", "r²SCAN can give a metal moments that are too large, or that the real one lacks, and can choose the wrong order.", "r²SCAN's large moments on Mn made several metals' volumes over 5% too large in our tests."], "caution": "The crystal's structure or ground state is in some doubt; see the notes after the results.", "structure": {"cell": {"a": 5.943, "c": 14.131}, "sites": [["Mn", "9d", 0.5, 0, 0.5], ["Sn", "3a", 0, 0, 0], ["Sn", "3b", 0, 0, 0.5], ["Se", "6c", 0, 0, 0.2886]], "relaxed_in": "r²SCAN", "starting_structure": "a calculated one from the Open Quantum Materials Database"}, "values": {"band_gap_eV": 0.0}, "ground_state": {"method": "r²SCAN", "program": "dft", "energy_above_hull_meV_per_atom": 238, "band_gap_eV": 0.0, "band_gap_with_spin_orbit_eV": 0.0, "magnetic_order": "ferrimagnetic"}, "notes_on_the_results": {"notes": ["Neither spin has a gap at the Fermi level in HSE06.", "The remaining notes are on the crystal's structure and ground state.", "In its magnetic order, a distortion strains the crystal by up to 0.8%, which is averaged out in the structure that is given."]}, "run_times": {"this_property": ["HSE06 single point with band energies, 2 runs (7 atoms, 5×5×5 k-mesh, bands at 12 k-points, spin-polarised): 80 to 93 s each on 16 vCPUs (AMD EPYC).", "PBEsol+U single point, 2 runs (7 atoms, 16 k-points, spin-polarised): 4 to 6 s each on 4 vCPUs (AMD EPYC).", "PBEsol+U search for the lowest filling of the orbitals (7 atoms, 16 k-points, spin-polarised, light settings): 5 s on 4 vCPUs (AMD EPYC).", "Together these used 47 vCPU-minutes."]}}